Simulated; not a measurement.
{"formula": "GdRu2Al10", "space_group": "Cmcm", "property": "surface energy and work function", "of": {"face": "(0 0 1)", "terminations": ["Al, with Al at 0.46 Å and Ru2Al2 at 0.91 Å beneath it as cut", "GdAl4, with Al at 1.36 Å beneath it as cut"]}, "method": {"name": "r²SCAN on a slab", "program": "dft", "known_error": "In our r²SCAN tests on four faces of Fe and Ni, work functions were 0.25 to 1.0 eV too low, and Fe's mean surface energy matched measurement; other magnets' are untested."}, "notes": ["The slab was started in the crystal's magnetic order, and no other was tried at the face.", "The surface stress is rough: in our test on one face of a metal, it went from 0.8 to 1.9 N/m with the mesh and the thickness.", "The moments are sizes, for each element's outermost atoms, however deep those lie. Each is within a sphere whose radius is about 0.4 of its atom's shortest bond, so a change in that bond at the face changes the value by that alone.", "The cut breaks 28.2 Al–Al (2.70 to 3.05 Å), 10.8 Gd–Al (3.14 to 3.32 Å), 8.7 Ru–Al (2.57 to 2.74 Å) and 4.3 Gd–Ru (3.45 Å) bonds per nm², for the two new faces together.", "The slab's two sides differ, so its energy and stress are their means, and any pair of numbers is in the order of the terminations.", "The slab is bare and stoichiometric. A learned potential (PET-OMat, with Tb for Gd) chose its cut and starting positions, from which r²SCAN relaxed it, with its middle held. A reconstruction may have been missed, and no other thickness was tried.", "The remaining notes are on the crystal's structure and ground state.", "r²SCAN can choose the wrong magnetic order in a metal."], "structure": {"cell": {"a": 9.032, "b": 10.213, "c": 9.096}, "sites": [["Gd", "4c", 0, 0.1258, 0.25], ["Ru", "8d", 0.25, 0.25, 0], ["Al", "8e", 0.2263, 0, 0], ["Al", "8f", 0, 0.1587, 0.6004], ["Al", "8f", 0, 0.377, 0.0503], ["Al", "8g", 0.1497, 0.6304, 0.25], ["Al", "8g", 0.2258, 0.3646, 0.25]], "relaxed_in": "r²SCAN", "starting_structure": "a calculated one from the Materials Project", "slab": {"atoms": 104, "thickness_A": 18.2, "surface_cell": {"a": 9.03, "b": 10.21, "gamma": 90.0}}}, "values": {"mean_surface_energy_J_per_m2": 1.4, "work_function_eV": [4.41, 4.18], "mean_tensile_surface_stress_averaged_over_directions_N_per_m": 2.0, "outer_atoms_move_out_from_slab_middle_A": [{"Al": -0.25}, {"Al": {"least": -0.08, "greatest": 0.13}, "Gd": -0.04}], "moment_within_spheres_of_topmost_atoms_μB": [{"Gd": 7.13}, {"Gd": 7.17}], "their_moment_within_spheres_in_the_crystal_μB": [{"Gd": 7.14}, {"Gd": 7.14}]}, "ground_state": {"method": "r²SCAN", "program": "dft", "energy_above_hull_meV_per_atom": 0, "magnetic_order": "antiferromagnetic"}, "run_times": {"this_property": ["The learned potential PET-OMat, first guess at the structure, which DFT may not use (52 atoms): 9 s on 4 vCPUs (Intel Xeon).", "The learned potential PET-OMat, screening and relaxations of candidate slabs, 8 runs: from 10 s (at most 96 atoms) to 7.9 min (at most 200 atoms, 10 faces) on 16 vCPUs, summing to 13 min.", "r²SCAN relaxation in a fixed cell, 5 runs (104 atoms, spin-polarised, cell with vacuum): from 2.2 min (16 k-points, 5 steps) to 8.7 min (9 k-points, 6 steps) on 16 vCPUs, summing to 28 min.", "r²SCAN single point (104 atoms, 36 k-points, spin-polarised, cell with vacuum): 12 s on one H100 GPU.", "r²SCAN single point, 7 runs (spin-polarised): from 80 s (52 atoms, 288 k-points) to 17 min (104 atoms, 20 k-points, cell with vacuum) on 16 vCPUs, summing to 65 min.", "Together these used 28 vCPU-hours and 12 s of an H100.", "These runs were for 5 cuts of its faces together."]}}